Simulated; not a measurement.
{"material": "amorphous Al₀.₆Si₀.₄O₁.₇ on 4H-SiC", "family": "amorphous insulators on GaN and silicon carbide", "design": {"channel": "4H-SiC", "host": "Al", "guest": "Si", "share": 0.4, "nitrogen": 0}, "what": "one periodic stack of amorphous Al₀.₆Si₀.₄O₁.₇ and 4H-SiC(0001), with two interfaces", "formula": "Al24C120H24O80Si136", "method": "Quenched from the melt with the learned potential PET-MAD, and partly relaxed in r²SCAN with the channel's inner planes held. The barriers use this stack's line-up, HSE06 edges for the channel, and dielectric-dependent PBE0 edges for the vibrating glass. The channel is two mirrored halves, whose backs are capped with hydrogen and face each other across a gap.", "check_against_measurements": {"summary": "Barriers for holes were compared with 18 photoemission values from three groups, mostly of simple oxides on GaN. A change of insulator within one group's values was 0.63 eV off, against 1.03 eV for predicting no change, but among the metal oxides alone it was hardly better than predicting no change. Barriers for electrons failed the same check (1.6 eV off, no better than no change), and oxynitrides, the interface's own dipole and the other properties are unchecked.", "properties": {"barrier for holes": {"bar": "missed, with an error in a change of 0.63 eV, where 0.5 was allowed and predicting no change gives 1.03", "least_change_taken_as_resolved": "0.65 eV"}}, "failed": {"barrier for electrons": "an error in a change of 1.63 eV, against a bar of 0.50 and 1.60 for predicting no change"}}, "caveats": ["The hybrid's gaps of these glasses can miss those of real films by about 2 eV either way. Silica's is 9.9 eV against a measured 8.9 (Afanas'ev and Stesmans, 2000), and MgO's barriers on GaN are 2.3 eV for holes and 0.1 for electrons, against a measured 1.2 and 2.8 (Supardan and colleagues, 2019)."], "caution": "Some of these results are doubtful; see the notes after them.", "against_photoemission": "This very pair wasn't compared. In the check's Al₂O₃ on 4H-SiC, the insulator's conduction edge over the channel's valence edge is 0.82 eV below one group's measured value, and the barrier for holes is 0.71 eV above one group's measured value. This design may miss by another amount.", "quench_ps": 13.8, "barriers_ev": {"electrons": 1.714, "holes": 3.291}, "r2scan_gap_at_one_k_point_ev": 3.046, "largest_force_left_ev_angstrom": 0.127, "structure_from_learned_potential": {"lattice_angstrom": [[9.228, 5.328, 0.0], [-9.228, 5.328, 0.0], [0.0, 0.0, 46.854]], "sites_fractional": [["Si", 0.9998, 0.5075, 0.5838], ["Si", 0.1664, 0.84, 0.5845], ["Si", 0.9958, 0.0023, 0.5846], ["Si", 0.1702, 0.3366, 0.5862], ["Si", 0.326, 0.6666, 0.5864], ["Si", 0.3338, 0.1736, 0.585], ["Si", 0.499, 0.5016, 0.5845], ["Si", 0.6668, 0.8386, 0.5853], ["Si", 0.496, 0.0063, 0.5869], ["Si", 0.6684, 0.3353, 0.5825], ["Si", 0.8306, 0.6662, 0.5848], ["Si", 0.8317, 0.1655, 0.5853], ["C", 0.165, 0.6721, 0.571], ["C", 0.3315, 0.006, 0.5717], ["C", 0.1653, 0.1689, 0.5719], ["C", 0.3326, 0.5032, 0.5718], ["C", 0.4964, 0.8358, 0.5737], ["C", 0.5002, 0.3356, 0.5709], ["C", 0.6653, 0.6695, 0.5724], ["C", 0.8317, 0.002, 0.5701], ["C", 0.6659, 0.1664, 0.5716], ["C", 0.8338, 0.5033, 0.5697], ["C", 0.9972, 0.8351, 0.5722], ["C", 0.0012, 0.3373, 0.5738], ["Si", 0.1665, 0.6676, 0.531], ["Si", 0.3331, 0.0013, 0.5313], ["Si", 0.1664, 0.167, 0.5313], ["Si", 0.3331, 0.5007, 0.5314], ["Si", 0.4992, 0.8338, 0.5322], ["Si", 0.4996, 0.3334, 0.5308], ["Si", 0.6663, 0.6672, 0.5314], ["Si", 0.8328, 0.0002, 0.5307], ["Si", 0.6663, 0.1657, 0.5313], ["Si", 0.8338, 0.5009, 0.5303], ["Si", 0.9994, 0.8335, 0.5314], ["Si", 0.0004, 0.3339, 0.5318], ["C", 0.1667, 0.5, 0.5178], ["C", 0.3333, 0.8333, 0.5178], ["C", 0.1667, 1.0, 0.5178], ["C", 0.3333, 0.3333, 0.5178], ["C", 0.5, 0.6667, 0.5178], ["C", 0.5, 0.1667, 0.5178], ["C", 0.6667, 0.5, 0.5178], ["C", 0.8333, 0.8333, 0.5178], ["C", 0.6667, 1.0, 0.5178], ["C", 0.8333, 0.3333, 0.5178], ["C", 0.0, 0.6667, 0.5178], ["C", 0.0, 0.1667, 0.5178], ["Si", 0.1667, 0.5, 0.4774], ["Si", 0.3333, 0.8333, 0.4774], ["Si", 0.1667, 1.0, 0.4774], ["Si", 0.3333, 0.3333, 0.4774], ["Si", 0.5, 0.6667, 0.4774], ["Si", 0.5, 0.1667, 0.4774], ["Si", 0.6667, 0.5, 0.4774], ["Si", 0.8333, 0.8333, 0.4774], ["Si", 0.6667, 1.0, 0.4774], ["Si", 0.8333, 0.3333, 0.4774], ["Si", 0.0, 0.6667, 0.4774], ["Si", 0.0, 0.1667, 0.4774], ["C", 0.1667, 0.6667, 0.4639], ["C", 0.3333, 0.0, 0.4639], ["C", 0.1667, 0.1667, 0.4639], ["C", 0.3333, 0.5, 0.4639], ["C", 0.5, 0.8333, 0.4639], ["C", 0.5, 0.3333, 0.4639], ["C", 0.6667, 0.6667, 0.4639], ["C", 0.8333, 0.0, 0.4639], ["C", 0.6667, 0.1667, 0.4639], ["C", 0.8333, 0.5, 0.4639], ["C", 0.0, 0.8333, 0.4639], ["C", 0.0, 0.3333, 0.4639], ["Si", 0.1667, 0.6667, 0.4237], ["Si", 0.3333, 0.0, 0.4237], ["Si", 0.1667, 0.1667, 0.4237], ["Si", 0.3333, 0.5, 0.4237], ["Si", 0.5, 0.8333, 0.4237], ["Si", 0.5, 0.3333, 0.4237], ["Si", 0.6667, 0.6667, 0.4237], ["Si", 0.8333, 0.0, 0.4237], ["Si", 0.6667, 0.1667, 0.4237], ["Si", 0.8333, 0.5, 0.4237], ["Si", 0.0, 0.8333, 0.4237], ["Si", 0.0, 0.3333, 0.4237], ["C", 1.0, 0.5, 0.4103], ["C", 0.1667, 0.8333, 0.4103], ["C", 0.0, 0.0, 0.4103], ["C", 0.1667, 0.3333, 0.4103], ["C", 0.3333, 0.6667, 0.4103], ["C", 0.3333, 0.1667, 0.4103], ["C", 0.5, 0.5, 0.4103], ["C", 0.6667, 0.8333, 0.4103], ["C", 0.5, 1.0, 0.4103], ["C", 0.6667, 0.3333, 0.4103], ["C", 0.8333, 0.6667, 0.4103], ["C", 0.8333, 0.1667, 0.4103], ["Si", 1.0, 0.5, 0.3699], ["Si", 0.1667, 0.8333, 0.3699], ["Si", 0.0, 0.0, 0.3699], ["Si", 0.1667, 0.3333, 0.3699], ["Si", 0.3333, 0.6667, 0.3699], ["Si", 0.3333, 0.1667, 0.3699], ["Si", 0.5, 0.5, 0.3699], ["Si", 0.6667, 0.8333, 0.3699], ["Si", 0.5, 1.0, 0.3699], ["Si", 0.6667, 0.3333, 0.3699], ["Si", 0.8333, 0.6667, 0.3699], ["Si", 0.8333, 0.1667, 0.3699], ["C", 0.1667, 0.6667, 0.3565], ["C", 0.3333, 0.0, 0.3565], ["C", 0.1667, 0.1667, 0.3565], ["C", 0.3333, 0.5, 0.3565], ["C", 0.5, 0.8333, 0.3565], ["C", 0.5, 0.3333, 0.3565], ["C", 0.6667, 0.6667, 0.3565], ["C", 0.8333, 0.0, 0.3565], ["C", 0.6667, 0.1667, 0.3565], ["C", 0.8333, 0.5, 0.3565], ["C", 0.0, 0.8333, 0.3565], ["C", 0.0, 0.3333, 0.3565], ["H", 0.1667, 0.6667, 0.3336], ["H", 0.3333, 0.0, 0.3336], ["H", 0.1667, 0.1667, 0.3336], ["H", 0.3333, 0.5, 0.3336], ["H", 0.5, 0.8333, 0.3336], ["H", 0.5, 0.3333, 0.3336], ["H", 0.6667, 0.6667, 0.3336], ["H", 0.8333, 0.0, 0.3336], ["H", 0.6667, 0.1667, 0.3336], ["H", 0.8333, 0.5, 0.3336], ["H", 0.0, 0.8333, 0.3336], ["H", 0.0, 0.3333, 0.3336], ["Si", 0.0039, 0.4992, 0.9996], ["Si", 0.17, 0.8317, 0.0012], ["Si", 0.0035, 0.0084, 0.0027], ["Si", 0.1684, 0.3361, 0.0007], ["Si", 0.3381, 0.67, 0.9998], ["Si", 0.3302, 0.164, 0.9995], ["Si", 0.4986, 0.5018, 0.9988], ["Si", 0.6697, 0.8382, 0.9996], ["Si", 0.5044, 0.0054, 0.9992], ["Si", 0.6683, 0.3393, 0.9989], ["Si", 0.8382, 0.6805, 0.9976], ["Si", 0.8342, 0.1702, 0.0001], ["C", 0.1678, 0.6657, 0.0136], ["C", 0.335, 0.9999, 0.0134], ["C", 0.1702, 0.1713, 0.0145], ["C", 0.3354, 0.5032, 0.0135], ["C", 0.503, 0.8376, 0.0129], ["C", 0.499, 0.3339, 0.0122], ["C", 0.6686, 0.6691, 0.0122], ["C", 0.8339, 0.0037, 0.0142], ["C", 0.6684, 0.1723, 0.013], ["C", 0.838, 0.5085, 0.0107], ["C", 0.0043, 0.838, 0.0133], ["C", 0.0003, 0.3352, 0.0142], ["Si", 0.1667, 0.666, 0.0539], ["Si", 0.3338, 1.0, 0.0537], ["Si", 0.1676, 0.1678, 0.0542], ["Si", 0.3339, 0.5007, 0.0536], ["Si", 0.5007, 0.8342, 0.0534], ["Si", 0.4996, 0.3333, 0.0531], ["Si", 0.6671, 0.6668, 0.0531], ["Si", 0.833, 0.0007, 0.0541], ["Si", 0.6668, 0.1677, 0.0534], ["Si", 0.8342, 0.5019, 0.0528], ["Si", 0.0004, 0.8335, 0.0539], ["Si", 0.9999, 0.3338, 0.054], ["C", 0.1667, 0.5, 0.0671], ["C", 0.3333, 0.8333, 0.0671], ["C", 0.1667, 1.0, 0.0671], ["C", 0.3333, 0.3333, 0.0671], ["C", 0.5, 0.6667, 0.0671], ["C", 0.5, 0.1667, 0.0671], ["C", 0.6667, 0.5, 0.0671], ["C", 0.8333, 0.8333, 0.0671], ["C", 0.6667, 1.0, 0.0671], ["C", 0.8333, 0.3333, 0.0671], ["C", 0.0, 0.6667, 0.0671], ["C", 0.0, 0.1667, 0.0671], ["Si", 0.1667, 0.5, 0.1075], ["Si", 0.3333, 0.8333, 0.1075], ["Si", 0.1667, 1.0, 0.1075], ["Si", 0.3333, 0.3333, 0.1075], ["Si", 0.5, 0.6667, 0.1075], ["Si", 0.5, 0.1667, 0.1075], ["Si", 0.6667, 0.5, 0.1075], ["Si", 0.8333, 0.8333, 0.1075], ["Si", 0.6667, 1.0, 0.1075], ["Si", 0.8333, 0.3333, 0.1075], ["Si", 0.0, 0.6667, 0.1075], ["Si", 0.0, 0.1667, 0.1075], ["C", 0.1667, 0.6667, 0.1209], ["C", 0.3333, 0.0, 0.1209], ["C", 0.1667, 0.1667, 0.1209], ["C", 0.3333, 0.5, 0.1209], ["C", 0.5, 0.8333, 0.1209], ["C", 0.5, 0.3333, 0.1209], ["C", 0.6667, 0.6667, 0.1209], ["C", 0.8333, 0.0, 0.1209], ["C", 0.6667, 0.1667, 0.1209], ["C", 0.8333, 0.5, 0.1209], ["C", 0.0, 0.8333, 0.1209], ["C", 0.0, 0.3333, 0.1209], ["Si", 0.1667, 0.6667, 0.1612], ["Si", 0.3333, 0.0, 0.1612], ["Si", 0.1667, 0.1667, 0.1612], ["Si", 0.3333, 0.5, 0.1612], ["Si", 0.5, 0.8333, 0.1612], ["Si", 0.5, 0.3333, 0.1612], ["Si", 0.6667, 0.6667, 0.1612], ["Si", 0.8333, 0.0, 0.1612], ["Si", 0.6667, 0.1667, 0.1612], ["Si", 0.8333, 0.5, 0.1612], ["Si", 0.0, 0.8333, 0.1612], ["Si", 0.0, 0.3333, 0.1612], ["C", 1.0, 0.5, 0.1745], ["C", 0.1667, 0.8333, 0.1745], ["C", 0.0, 0.0, 0.1745], ["C", 0.1667, 0.3333, 0.1745], ["C", 0.3333, 0.6667, 0.1745], ["C", 0.3333, 0.1667, 0.1745], ["C", 0.5, 0.5, 0.1745], ["C", 0.6667, 0.8333, 0.1745], ["C", 0.5, 1.0, 0.1745], ["C", 0.6667, 0.3333, 0.1745], ["C", 0.8333, 0.6667, 0.1745], ["C", 0.8333, 0.1667, 0.1745], ["Si", 1.0, 0.5, 0.215], ["Si", 0.1667, 0.8333, 0.215], ["Si", 0.0, 0.0, 0.215], ["Si", 0.1667, 0.3333, 0.215], ["Si", 0.3333, 0.6667, 0.215], ["Si", 0.3333, 0.1667, 0.215], ["Si", 0.5, 0.5, 0.215], ["Si", 0.6667, 0.8333, 0.215], ["Si", 0.5, 1.0, 0.215], ["Si", 0.6667, 0.3333, 0.215], ["Si", 0.8333, 0.6667, 0.215], ["Si", 0.8333, 0.1667, 0.215], ["C", 0.1667, 0.6667, 0.2284], ["C", 0.3333, 0.0, 0.2284], ["C", 0.1667, 0.1667, 0.2284], ["C", 0.3333, 0.5, 0.2284], ["C", 0.5, 0.8333, 0.2284], ["C", 0.5, 0.3333, 0.2284], ["C", 0.6667, 0.6667, 0.2284], ["C", 0.8333, 0.0, 0.2284], ["C", 0.6667, 0.1667, 0.2284], ["C", 0.8333, 0.5, 0.2284], ["C", 0.0, 0.8333, 0.2284], ["C", 0.0, 0.3333, 0.2284], ["H", 0.1667, 0.6667, 0.2512], ["H", 0.3333, 0.0, 0.2512], ["H", 0.1667, 0.1667, 0.2512], ["H", 0.3333, 0.5, 0.2512], ["H", 0.5, 0.8333, 0.2512], ["H", 0.5, 0.3333, 0.2512], ["H", 0.6667, 0.6667, 0.2512], ["H", 0.8333, 0.0, 0.2512], ["H", 0.6667, 0.1667, 0.2512], ["H", 0.8333, 0.5, 0.2512], ["H", 0.0, 0.8333, 0.2512], ["H", 0.0, 0.3333, 0.2512], ["O", 0.8235, 0.6394, 0.6197], ["O", 0.0716, 0.6321, 0.6747], ["O", 0.5879, 0.6614, 0.9178], ["O", 0.2307, 0.1388, 0.7239], ["O", 0.8427, 0.1839, 0.9654], ["O", 0.0225, 0.2767, 0.912], ["Al", 0.6225, 0.101, 0.7225], ["O", 0.3364, 0.0436, 0.8324], ["O", 0.813, 0.4818, 0.9166], ["O", 0.0034, 0.0131, 0.9678], ["Al", 0.239, 0.4268, 0.8381], ["O", 0.6295, 0.199, 0.9196], ["Al", 0.1292, 0.2191, 0.7321], ["O", 0.6996, 0.1405, 0.7587], ["O", 0.9607, 0.1694, 0.7195], ["Al", 0.1882, 0.6863, 0.8731], ["Al", 0.8387, 0.3327, 0.747], ["O", 0.6909, 0.8589, 0.62], ["Al", 0.0022, 0.3078, 0.9494], ["Si", 0.3887, 0.9255, 0.8271], ["Si", 0.8689, 0.7418, 0.7336], ["O", 0.4965, 0.3958, 0.7165], ["O", 0.0952, 0.2527, 0.7704], ["O", 0.0008, 0.4646, 0.7226], ["O", 0.2851, 0.7073, 0.7117], ["O", 0.9899, 0.5301, 0.6201], ["O", 0.1969, 0.3346, 0.6211], ["O", 0.3046, 0.8374, 0.6623], ["O", 0.8995, 0.887, 0.7186], ["Al", 0.6535, 0.0036, 0.7844], ["O", 0.536, 0.3895, 0.9201], ["O", 0.0267, 0.4948, 0.9632], ["O", 0.3375, 0.1937, 0.6213], ["O", 0.3574, 0.9845, 0.9198], ["O", 0.1549, 0.3295, 0.9665], ["O", 0.8835, 0.5755, 0.815], ["Si", 0.9182, 0.8834, 0.9456], ["Al", 0.2302, 0.1247, 0.8367], ["Al", 0.5899, 0.7662, 0.7323], ["O", 0.8386, 0.0008, 0.6671], ["O", 0.3086, 0.1367, 0.9654], ["O", 0.7476, 0.2865, 0.7126], ["Al", 0.1884, 0.5367, 0.7255], ["O", 0.511, 0.0173, 0.9647], ["Si", 0.0421, 0.8775, 0.8899], ["O", 0.0677, 0.3163, 0.8186], ["O", 0.9561, 0.7256, 0.7601], ["O", 0.845, 0.9397, 0.9206], ["Al", 0.1295, 0.4354, 0.786], ["Al", 0.646, 0.8339, 0.9289], ["O", 0.6644, 0.9473, 0.7171], ["Al", 0.7608, 0.1284, 0.8372], ["Si", 0.2112, 0.7705, 0.6916], ["Si", 0.8202, 0.4937, 0.6322], ["O", 0.6845, 0.8484, 0.9654], ["O", 0.3295, 0.0974, 0.6727], ["Al", 0.1809, 0.6599, 0.9481], ["Al", 0.898, 0.5624, 0.7789], ["O", 0.174, 0.882, 0.7071], ["O", 0.2925, 0.3025, 0.8454], ["Al", 0.3389, 0.0015, 0.6434], ["Si", 0.5203, 0.0323, 0.9294], ["O", 0.5728, 0.9306, 0.9157], ["Al", 0.8481, 0.0067, 0.7037], ["Si", 0.8412, 0.5667, 0.8868], ["Si", 0.4045, 0.4588, 0.7012], ["Si", 0.8383, 0.4661, 0.841], ["Al", 0.8917, 0.4826, 0.6957], ["O", 0.8342, 0.08, 0.8029], ["O", 0.2425, 0.4028, 0.7172], ["O", 0.3405, 0.8441, 0.7965], ["O", 0.9768, 0.0015, 0.6194], ["O", 0.8801, 0.7332, 0.8904], ["O", 0.2871, 0.649, 0.6201], ["O", 0.1764, 0.8463, 0.62], ["O", 0.8558, 0.7263, 0.9621], ["O", 0.7207, 0.4773, 0.8624], ["O", 0.8339, 0.1444, 0.6199], ["Al", 0.1668, 0.6871, 0.639], ["O", 0.3417, 0.8034, 0.8514], ["O", 0.322, 0.4428, 0.917], ["O", 0.549, 0.817, 0.7688], ["O", 0.0564, 0.0277, 0.8778], ["O", 0.8273, 0.5979, 0.7123], ["O", 0.2021, 0.5116, 0.8663], ["O", 0.6923, 0.3509, 0.6168], ["O", 0.0657, 0.9111, 0.9259], ["O", 0.7423, 0.433, 0.759], ["O", 0.1502, 0.8309, 0.8786], ["O", 0.4849, 0.4798, 0.6192], ["Si", 0.6588, 0.3548, 0.9302], ["O", 0.3627, 0.3928, 0.6685], ["Al", 0.2401, 0.9853, 0.9442], ["Si", 0.0159, 0.1631, 0.8011], ["O", 0.4857, 0.6315, 0.707], ["O", 0.0839, 0.0707, 0.8128], ["O", 0.2445, 0.5734, 0.7608], ["O", 0.7985, 0.4538, 0.6643], ["O", 0.332, 0.676, 0.9652], ["Al", 0.368, 0.7057, 0.785], ["Al", 0.938, 0.0933, 0.8929], ["Al", 0.66, 0.4879, 0.733], ["O", 0.4463, 0.0643, 0.7199], ["O", 0.1741, 0.8169, 0.9648], ["O", 0.9711, 0.5555, 0.8672], ["O", 0.675, 0.3569, 0.9645], ["O", 0.8268, 0.088, 0.8665], ["O", 0.4892, 0.5027, 0.9645], ["Al", 0.1845, 0.4528, 0.9016], ["O", 0.796, 0.3042, 0.8346], ["O", 0.6916, 0.6721, 0.7439], ["Si", 0.3444, 0.3477, 0.6352], ["O", 0.9654, 0.4336, 0.7768], ["Si", 0.8343, 0.0012, 0.6338], ["Si", 0.4803, 0.5014, 0.9295], ["Si", 0.3014, 0.0579, 0.7067], ["O", 0.5804, 0.0123, 0.8203], ["O", 0.4805, 0.0258, 0.6206], ["O", 0.2958, 0.5509, 0.809], ["O", 0.1742, 0.6155, 0.9118]]}, "structure_after_r2scan": {"lattice_angstrom": [[9.228, 5.328, 0.0], [-9.228, 5.328, 0.0], [0.0, 0.0, 46.854]], "sites_fractional": [["Si", 0.9977, 0.5023, 0.5834], ["Si", 0.1656, 0.835, 0.585], ["Si", 0.9954, 0.9993, 0.5848], ["Si", 0.1689, 0.3333, 0.586], ["Si", 0.3253, 0.6615, 0.5859], ["Si", 0.3324, 0.1703, 0.5851], ["Si", 0.4975, 0.4983, 0.5846], ["Si", 0.6662, 0.8352, 0.5854], ["Si", 0.4952, 0.0017, 0.587], ["Si", 0.6661, 0.3314, 0.5824], ["Si", 0.8293, 0.6622, 0.5853], ["Si", 0.8306, 0.162, 0.5855], ["C", 0.1638, 0.6681, 0.571], ["C", 0.3304, 0.0022, 0.5721], ["C", 0.164, 0.1656, 0.5718], ["C", 0.3318, 0.4997, 0.5714], ["C", 0.4958, 0.8322, 0.5737], ["C", 0.4991, 0.3329, 0.5709], ["C", 0.6646, 0.6663, 0.5727], ["C", 0.8312, 0.9991, 0.5703], ["C", 0.6646, 0.163, 0.5718], ["C", 0.8322, 0.4999, 0.5698], ["C", 0.9969, 0.8318, 0.5728], ["C", 0.9997, 0.3335, 0.5736], ["Si", 0.1662, 0.6671, 0.531], ["Si", 0.3328, 0.0006, 0.5315], ["Si", 0.1662, 0.1664, 0.5314], ["Si", 0.333, 0.5, 0.5314], ["Si", 0.4992, 0.8331, 0.5323], ["Si", 0.4994, 0.3329, 0.5309], ["Si", 0.6662, 0.6666, 0.5316], ["Si", 0.8328, 0.9998, 0.5309], ["Si", 0.6661, 0.1649, 0.5314], ["Si", 0.8335, 0.5004, 0.5304], ["Si", 0.9993, 0.8328, 0.5316], ["Si", 0.0002, 0.3331, 0.5318], ["C", 0.1667, 0.5, 0.5178], ["C", 0.3333, 0.8333, 0.5178], ["C", 0.1667, 1.0, 0.5178], ["C", 0.3333, 0.3333, 0.5178], ["C", 0.5, 0.6667, 0.5178], ["C", 0.5, 0.1667, 0.5178], ["C", 0.6667, 0.5, 0.5178], ["C", 0.8333, 0.8333, 0.5178], ["C", 0.6667, 1.0, 0.5178], ["C", 0.8333, 0.3333, 0.5178], ["C", 0.0, 0.6667, 0.5178], ["C", 0.0, 0.1667, 0.5178], ["Si", 0.1667, 0.5, 0.4774], ["Si", 0.3333, 0.8333, 0.4774], ["Si", 0.1667, 1.0, 0.4774], ["Si", 0.3333, 0.3333, 0.4774], ["Si", 0.5, 0.6667, 0.4774], ["Si", 0.5, 0.1667, 0.4774], ["Si", 0.6667, 0.5, 0.4774], ["Si", 0.8333, 0.8333, 0.4774], ["Si", 0.6667, 1.0, 0.4774], ["Si", 0.8333, 0.3333, 0.4774], ["Si", 0.0, 0.6667, 0.4774], ["Si", 0.0, 0.1667, 0.4774], ["C", 0.1667, 0.6667, 0.4639], ["C", 0.3333, 0.0, 0.4639], ["C", 0.1667, 0.1667, 0.4639], ["C", 0.3333, 0.5, 0.4639], ["C", 0.5, 0.8333, 0.4639], ["C", 0.5, 0.3333, 0.4639], ["C", 0.6667, 0.6667, 0.4639], ["C", 0.8333, 0.0, 0.4639], ["C", 0.6667, 0.1667, 0.4639], ["C", 0.8333, 0.5, 0.4639], ["C", 0.0, 0.8333, 0.4639], ["C", 0.0, 0.3333, 0.4639], ["Si", 0.1667, 0.6667, 0.4237], ["Si", 0.3333, 0.0, 0.4237], ["Si", 0.1667, 0.1667, 0.4237], ["Si", 0.3333, 0.5, 0.4237], ["Si", 0.5, 0.8333, 0.4237], ["Si", 0.5, 0.3333, 0.4237], ["Si", 0.6667, 0.6667, 0.4237], ["Si", 0.8333, 0.0, 0.4237], ["Si", 0.6667, 0.1667, 0.4237], ["Si", 0.8333, 0.5, 0.4237], ["Si", 0.0, 0.8333, 0.4237], ["Si", 0.0, 0.3333, 0.4237], ["C", 1.0, 0.5, 0.4103], ["C", 0.1667, 0.8333, 0.4103], ["C", 0.0, 0.0, 0.4103], ["C", 0.1667, 0.3333, 0.4103], ["C", 0.3333, 0.6667, 0.4103], ["C", 0.3333, 0.1667, 0.4103], ["C", 0.5, 0.5, 0.4103], ["C", 0.6667, 0.8333, 0.4103], ["C", 0.5, 1.0, 0.4103], ["C", 0.6667, 0.3333, 0.4103], ["C", 0.8333, 0.6667, 0.4103], ["C", 0.8333, 0.1667, 0.4103], ["Si", 1.0, 0.5, 0.3699], ["Si", 0.1667, 0.8333, 0.3699], ["Si", 0.0, 0.0, 0.3699], ["Si", 0.1667, 0.3333, 0.3699], ["Si", 0.3333, 0.6667, 0.3699], ["Si", 0.3333, 0.1667, 0.3699], ["Si", 0.5, 0.5, 0.3699], ["Si", 0.6667, 0.8333, 0.3699], ["Si", 0.5, 1.0, 0.3699], ["Si", 0.6667, 0.3333, 0.3699], ["Si", 0.8333, 0.6667, 0.3699], ["Si", 0.8333, 0.1667, 0.3699], ["C", 0.1667, 0.6667, 0.3565], ["C", 0.3333, 0.0, 0.3565], ["C", 0.1667, 0.1667, 0.3565], ["C", 0.3333, 0.5, 0.3565], ["C", 0.5, 0.8333, 0.3565], ["C", 0.5, 0.3333, 0.3565], ["C", 0.6667, 0.6667, 0.3565], ["C", 0.8333, 0.0, 0.3565], ["C", 0.6667, 0.1667, 0.3565], ["C", 0.8333, 0.5, 0.3565], ["C", 0.0, 0.8333, 0.3565], ["C", 0.0, 0.3333, 0.3565], ["H", 0.1667, 0.6667, 0.3336], ["H", 0.3333, 0.0, 0.3336], ["H", 0.1667, 0.1667, 0.3336], ["H", 0.3333, 0.5, 0.3336], ["H", 0.5, 0.8333, 0.3336], ["H", 0.5, 0.3333, 0.3336], ["H", 0.6667, 0.6667, 0.3336], ["H", 0.8333, 0.0, 0.3336], ["H", 0.6667, 0.1667, 0.3336], ["H", 0.8333, 0.5, 0.3336], ["H", 0.0, 0.8333, 0.3336], ["H", 0.0, 0.3333, 0.3336], ["Si", 0.003, 0.4956, 0.9998], ["Si", 0.1699, 0.8282, 0.0011], ["Si", 0.0031, 0.0048, 0.0024], ["Si", 0.1683, 0.3331, 0.0006], ["Si", 0.3382, 0.667, 0.9999], ["Si", 0.33, 0.1608, 0.9995], ["Si", 0.4988, 0.4983, 0.9989], ["Si", 0.6693, 0.8349, 0.9996], ["Si", 0.5043, 0.002, 0.9995], ["Si", 0.6685, 0.336, 0.9993], ["Si", 0.8376, 0.6763, 0.998], ["Si", 0.8337, 0.1665, 0.0003], ["C", 0.1677, 0.6628, 0.0135], ["C", 0.335, 0.997, 0.0133], ["C", 0.1698, 0.1684, 0.0143], ["C", 0.3356, 0.5003, 0.0133], ["C", 0.5031, 0.835, 0.0129], ["C", 0.4992, 0.3311, 0.0121], ["C", 0.668, 0.6661, 0.0122], ["C", 0.8339, 0.0005, 0.014], ["C", 0.6683, 0.1693, 0.013], ["C", 0.8378, 0.5055, 0.011], ["C", 0.0046, 0.8353, 0.0132], ["C", 0.0002, 0.3322, 0.0142], ["Si", 0.1666, 0.6655, 0.0538], ["Si", 0.3337, 0.9994, 0.0536], ["Si", 0.1675, 0.1673, 0.0541], ["Si", 0.3338, 0.5, 0.0535], ["Si", 0.5006, 0.8336, 0.0534], ["Si", 0.4994, 0.3325, 0.053], ["Si", 0.6669, 0.6662, 0.0531], ["Si", 0.833, 0.0002, 0.0539], ["Si", 0.6667, 0.167, 0.0535], ["Si", 0.8343, 0.5015, 0.0529], ["Si", 0.0006, 0.8331, 0.0538], ["Si", 0.9999, 0.3332, 0.054], ["C", 0.1667, 0.5, 0.0671], ["C", 0.3333, 0.8333, 0.0671], ["C", 0.1667, 1.0, 0.0671], ["C", 0.3333, 0.3333, 0.0671], ["C", 0.5, 0.6667, 0.0671], ["C", 0.5, 0.1667, 0.0671], ["C", 0.6667, 0.5, 0.0671], ["C", 0.8333, 0.8333, 0.0671], ["C", 0.6667, 1.0, 0.0671], ["C", 0.8333, 0.3333, 0.0671], ["C", 0.0, 0.6667, 0.0671], ["C", 0.0, 0.1667, 0.0671], ["Si", 0.1667, 0.5, 0.1075], ["Si", 0.3333, 0.8333, 0.1075], ["Si", 0.1667, 1.0, 0.1075], ["Si", 0.3333, 0.3333, 0.1075], ["Si", 0.5, 0.6667, 0.1075], ["Si", 0.5, 0.1667, 0.1075], ["Si", 0.6667, 0.5, 0.1075], ["Si", 0.8333, 0.8333, 0.1075], ["Si", 0.6667, 1.0, 0.1075], ["Si", 0.8333, 0.3333, 0.1075], ["Si", 0.0, 0.6667, 0.1075], ["Si", 0.0, 0.1667, 0.1075], ["C", 0.1667, 0.6667, 0.1209], ["C", 0.3333, 0.0, 0.1209], ["C", 0.1667, 0.1667, 0.1209], ["C", 0.3333, 0.5, 0.1209], ["C", 0.5, 0.8333, 0.1209], ["C", 0.5, 0.3333, 0.1209], ["C", 0.6667, 0.6667, 0.1209], ["C", 0.8333, 0.0, 0.1209], ["C", 0.6667, 0.1667, 0.1209], ["C", 0.8333, 0.5, 0.1209], ["C", 0.0, 0.8333, 0.1209], ["C", 0.0, 0.3333, 0.1209], ["Si", 0.1667, 0.6667, 0.1612], ["Si", 0.3333, 0.0, 0.1612], ["Si", 0.1667, 0.1667, 0.1612], ["Si", 0.3333, 0.5, 0.1612], ["Si", 0.5, 0.8333, 0.1612], ["Si", 0.5, 0.3333, 0.1612], ["Si", 0.6667, 0.6667, 0.1612], ["Si", 0.8333, 0.0, 0.1612], ["Si", 0.6667, 0.1667, 0.1612], ["Si", 0.8333, 0.5, 0.1612], ["Si", 0.0, 0.8333, 0.1612], ["Si", 0.0, 0.3333, 0.1612], ["C", 1.0, 0.5, 0.1745], ["C", 0.1667, 0.8333, 0.1745], ["C", 0.0, 0.0, 0.1745], ["C", 0.1667, 0.3333, 0.1745], ["C", 0.3333, 0.6667, 0.1745], ["C", 0.3333, 0.1667, 0.1745], ["C", 0.5, 0.5, 0.1745], ["C", 0.6667, 0.8333, 0.1745], ["C", 0.5, 1.0, 0.1745], ["C", 0.6667, 0.3333, 0.1745], ["C", 0.8333, 0.6667, 0.1745], ["C", 0.8333, 0.1667, 0.1745], ["Si", 1.0, 0.5, 0.215], ["Si", 0.1667, 0.8333, 0.215], ["Si", 0.0, 0.0, 0.215], ["Si", 0.1667, 0.3333, 0.215], ["Si", 0.3333, 0.6667, 0.215], ["Si", 0.3333, 0.1667, 0.215], ["Si", 0.5, 0.5, 0.215], ["Si", 0.6667, 0.8333, 0.215], ["Si", 0.5, 1.0, 0.215], ["Si", 0.6667, 0.3333, 0.215], ["Si", 0.8333, 0.6667, 0.215], ["Si", 0.8333, 0.1667, 0.215], ["C", 0.1667, 0.6667, 0.2284], ["C", 0.3333, 0.0, 0.2284], ["C", 0.1667, 0.1667, 0.2284], ["C", 0.3333, 0.5, 0.2284], ["C", 0.5, 0.8333, 0.2284], ["C", 0.5, 0.3333, 0.2284], ["C", 0.6667, 0.6667, 0.2284], ["C", 0.8333, 0.0, 0.2284], ["C", 0.6667, 0.1667, 0.2284], ["C", 0.8333, 0.5, 0.2284], ["C", 0.0, 0.8333, 0.2284], ["C", 0.0, 0.3333, 0.2284], ["H", 0.1667, 0.6667, 0.2512], ["H", 0.3333, 0.0, 0.2512], ["H", 0.1667, 0.1667, 0.2512], ["H", 0.3333, 0.5, 0.2512], ["H", 0.5, 0.8333, 0.2512], ["H", 0.5, 0.3333, 0.2512], ["H", 0.6667, 0.6667, 0.2512], ["H", 0.8333, 0.0, 0.2512], ["H", 0.6667, 0.1667, 0.2512], ["H", 0.8333, 0.5, 0.2512], ["H", 0.0, 0.8333, 0.2512], ["H", 0.0, 0.3333, 0.2512], ["O", 0.8219, 0.6318, 0.6202], ["O", 0.0694, 0.6055, 0.6743], ["O", 0.59, 0.652, 0.918], ["O", 0.2235, 0.1058, 0.7248], ["O", 0.8415, 0.1769, 0.9656], ["O", 0.0236, 0.257, 0.9122], ["Al", 0.6144, 0.0674, 0.7224], ["O", 0.3164, 0.0069, 0.8339], ["O", 0.8196, 0.4708, 0.9165], ["O", 0.0028, 0.0064, 0.9674], ["Al", 0.2286, 0.3952, 0.8387], ["O", 0.6369, 0.1911, 0.9203], ["Al", 0.1233, 0.1867, 0.7332], ["O", 0.6894, 0.1071, 0.7587], ["O", 0.9523, 0.1356, 0.7219], ["Al", 0.1842, 0.6576, 0.8737], ["Al", 0.832, 0.2978, 0.7462], ["O", 0.6908, 0.8549, 0.6201], ["Al", 0.9998, 0.2983, 0.9494], ["Si", 0.3772, 0.8961, 0.8279], ["Si", 0.8614, 0.7098, 0.7333], ["O", 0.4889, 0.3646, 0.7163], ["O", 0.0915, 0.2202, 0.7716], ["O", 0.9943, 0.4337, 0.722], ["O", 0.2781, 0.6761, 0.7121], ["O", 0.9864, 0.5204, 0.6198], ["O", 0.1944, 0.3318, 0.621], ["O", 0.3029, 0.8121, 0.6628], ["O", 0.8891, 0.8525, 0.7175], ["Al", 0.6428, 0.9734, 0.785], ["O", 0.5443, 0.3828, 0.9203], ["O", 0.025, 0.488, 0.9635], ["O", 0.336, 0.1918, 0.621], ["O", 0.3622, 0.9854, 0.9196], ["O", 0.1538, 0.3247, 0.9663], ["O", 0.8776, 0.5428, 0.8141], ["Si", 0.9203, 0.8748, 0.9457], ["Al", 0.2051, 0.0845, 0.8411], ["Al", 0.5847, 0.7355, 0.7332], ["O", 0.8372, 0.9935, 0.6675], ["O", 0.3075, 0.1311, 0.9654], ["O", 0.7407, 0.2512, 0.7118], ["Al", 0.1816, 0.5055, 0.7258], ["O", 0.509, 0.0099, 0.9648], ["Si", 0.0455, 0.8562, 0.8907], ["O", 0.0573, 0.286, 0.8191], ["O", 0.949, 0.6931, 0.7596], ["O", 0.8465, 0.9264, 0.92], ["Al", 0.1222, 0.4029, 0.7863], ["Al", 0.6459, 0.8241, 0.9291], ["O", 0.657, 0.9146, 0.7173], ["Al", 0.7544, 0.1004, 0.8373], ["Si", 0.2074, 0.7414, 0.6917], ["Si", 0.8175, 0.4848, 0.6322], ["O", 0.683, 0.8431, 0.9653], ["O", 0.3208, 0.0692, 0.673], ["Al", 0.1803, 0.6485, 0.9482], ["Al", 0.8916, 0.5283, 0.778], ["O", 0.1667, 0.8507, 0.7071], ["O", 0.2737, 0.2671, 0.8476], ["Al", 0.3362, 0.9753, 0.6442], ["Si", 0.5222, 0.0253, 0.9298], ["O", 0.571, 0.92, 0.9161], ["Al", 0.8416, 0.9783, 0.704], ["Si", 0.8425, 0.5503, 0.8862], ["Si", 0.3972, 0.43, 0.7017], ["Si", 0.8334, 0.44, 0.841], ["Al", 0.8876, 0.4545, 0.6951], ["O", 0.824, 0.0519, 0.8032], ["O", 0.235, 0.3703, 0.718], ["O", 0.3325, 0.8126, 0.7972], ["O", 0.9765, 0.9981, 0.6196], ["O", 0.8817, 0.7171, 0.8898], ["O", 0.2855, 0.6374, 0.6195], ["O", 0.1767, 0.8339, 0.6208], ["O", 0.8556, 0.7194, 0.9623], ["O", 0.7201, 0.4594, 0.8624], ["O", 0.8328, 0.1398, 0.6202], ["Al", 0.1631, 0.6683, 0.6387], ["O", 0.3345, 0.7735, 0.852], ["O", 0.3271, 0.4256, 0.9165], ["O", 0.5422, 0.7858, 0.7697], ["O", 0.0663, 0.0063, 0.8763], ["O", 0.8201, 0.5659, 0.7123], ["O", 0.195, 0.4845, 0.8666], ["O", 0.6887, 0.3448, 0.6166], ["O", 0.0668, 0.9015, 0.926], ["O", 0.7357, 0.3989, 0.7583], ["O", 0.1518, 0.803, 0.8821], ["O", 0.4809, 0.4772, 0.6194], ["Si", 0.6656, 0.3469, 0.9307], ["O", 0.356, 0.3733, 0.6686], ["Al", 0.2438, 0.9795, 0.9444], ["Si", 0.0066, 0.1316, 0.802], ["O", 0.4778, 0.6015, 0.7083], ["O", 0.0675, 0.0358, 0.8149], ["O", 0.2368, 0.5418, 0.7612], ["O", 0.7968, 0.4386, 0.6641], ["O", 0.3326, 0.6701, 0.9653], ["Al", 0.3596, 0.6737, 0.7857], ["Al", 0.9413, 0.0766, 0.8927], ["Al", 0.6531, 0.4551, 0.7327], ["O", 0.4383, 0.031, 0.7196], ["O", 0.1753, 0.8102, 0.9646], ["O", 0.9699, 0.5358, 0.8666], ["O", 0.6795, 0.3522, 0.9648], ["O", 0.8306, 0.0647, 0.8659], ["O", 0.4902, 0.4949, 0.9646], ["Al", 0.1863, 0.4314, 0.902], ["O", 0.7878, 0.276, 0.8364], ["O", 0.6847, 0.6392, 0.7442], ["Si", 0.3409, 0.3412, 0.6347], ["O", 0.9575, 0.3981, 0.7762], ["Si", 0.8338, 0.9966, 0.634], ["Si", 0.485, 0.4914, 0.9297], ["Si", 0.2937, 0.0266, 0.7068], ["O", 0.5713, 0.9856, 0.8209], ["O", 0.479, 0.0145, 0.621], ["O", 0.2875, 0.5178, 0.8095], ["O", 0.174, 0.5917, 0.9125]]}, "definitions": "The barrier for holes is the channel's valence edge less the insulator's, and that for electrons is the insulator's conduction edge less the channel's. By our own rule, the glass's valence edge passes over one filled level for every 20 anions, which in oxides usually puts it 0.2 to 0.7 eV under the highest, and with nitrogen can put it further. Its conduction edge passes over up to as many empty levels that are spread over fewer than ten atoms.", "notes_on_the_results": {"known_limit": "Against 12 measured cases on GaN and SiC, ten of this method's conduction edges were within about 0.8 eV, as often high as low. MgO's was about 3 eV too low, and that of an oxide of Al and Ti 1.5 eV too high. So a change in the barrier for electrons between insulators was no better than predicting none. "}, "run_times": ["r²SCAN and HSE06 on the channel's crystal (8 atoms): 8 s on 16 vCPUs (Intel Xeon).", "melt, quench and vibrations of the glass with PET-MAD, 6 runs (116 atoms): 2,317 to 2,415 s each on 4 vCPUs (AMD EPYC).", "r²SCAN relaxation of the glass in the DFT code, 6 runs (116 atoms): 118 to 211 s each on 16 vCPUs (AMD EPYC, Intel Xeon).", "levels of the glass in the DFT code, once with HSE06 and twice with dielectric-dependent PBE0, 6 runs (116 atoms): 167 to 314 s each on 16 vCPUs (AMD EPYC, Intel Xeon).", "melt and quench of the insulator on the channel with PET-MAD, 10 runs (288 atoms): 636 to 1,595 s each on 16 vCPUs (AMD EPYC, Intel Xeon).", "r²SCAN relaxation of the stack in the DFT code, 10 runs (384 atoms): 119 to 288 s each on 16 vCPUs (AMD EPYC, Intel Xeon)."]}